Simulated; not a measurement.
{"formula": "Rb2SeBr6", "space_group": "Fm-3m", "property": "band gap", "method": {"name": "HSE06, without phonons or spin–orbit coupling, but for the values that name the coupling", "program": "dft", "known_error": "In our tests on 150 semiconductors to which it gave 1 to 4 eV, HSE06 missed the measured gap by 0.3 eV on average, and was up to about 1 eV too narrow in ionic ones."}, "notes": ["The change that spin–orbit coupling makes to the gap is from HSE06 made self-consistent with it.", "In our tests on 16 gaps under 4 eV, HSE06 with the coupling was 0.2 eV narrower than measured on average, and it can be 1 eV narrower in an ionic crystal."], "values": {"band_gap_eV": 2.34, "gap_type": "indirect", "valence_top_at": "W", "conduction_bottom_at": "L", "least_direct_gap_eV": 2.68, "least_direct_gap_at": "L", "band_gap_with_spin_orbit_eV": 2.28, "least_direct_gap_with_spin_orbit_eV": 2.55}, "structure": {"cell": {"a": 10.466}, "sites": [["Rb", "8c", 0.25, 0.25, 0.25], ["Se", "4a", 0, 0, 0], ["Br", "24e", 0.2464, 0, 0]], "relaxed_in": "r²SCAN+rVV10", "starting_structure": "a calculated one from the Alexandria database"}, "ground_state": {"method": "r²SCAN+rVV10", "program": "dft", "energy_above_hull_meV_per_atom": 0, "band_gap_eV": 1.83, "magnetic_order": "none"}, "run_times": {"this_property": ["HSE06 single point with band energies (9 atoms, 3×3×3 k-mesh, bands at 3 k-points): 12 s on 16 vCPUs (Intel Xeon).", "r²SCAN+SOC single point with band energies (9 atoms, 3×3×3 k-mesh, with a search for the band edges over many further k-points): 7 s on 16 vCPUs (Intel Xeon).", "HSE06+SOC single point with band energies (9 atoms, 3×3×3 k-mesh, bands at 2 k-points): 59 s on 16 vCPUs (Intel Xeon).", "r²SCAN single point, 2 runs (9 atoms): 5 s (3×3×3 k-mesh) and 7 s (5×5×5 k-mesh) on 4 vCPUs (Intel Xeon).", "r²SCAN single point with band energies, 2 runs (9 atoms, 3×3×3 k-mesh): 9 s (bands at 5 k-points) and 11 s (bands at 21 k-points) on 4 vCPUs (Intel Xeon).", "Together these used 23 vCPU-minutes."]}}